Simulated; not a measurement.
{"formula": "YZrAu2", "space_group": "Amm2", "property": "Mössbauer parameters", "of": {"nucleus": "197Au"}, "method": {"name": "r²SCAN", "program": "dft", "known_error": "Those of linear gold(I) were 11 to 38% too small, and those of square-planar gold(III) up to 1.9 mm/s off, most of all where the measured one is near zero."}, "notes": ["Spin–orbit coupling is left out, which can move the gradients at and beside Au. In our tests it moved some heavy elements' by next to nothing, and Bi's in Bi₂Se₃ by over half.", "Where the asymmetry is near 1, the signs and Vzz's axis say little.", "The line was fitted to shifts from −1.47 to +2.45 mm/s, so one outside that range may be further off."], "values": {"sites": {"Au1": {"isomer_shift_mm_per_s": null, "quadrupole_splitting_mm_per_s": -2.1, "Vzz_1e21_V_per_m2": -17.6, "asymmetry": 0.89, "Vzz_axis": "along a"}, "Au2": {"isomer_shift_mm_per_s": null, "quadrupole_splitting_mm_per_s": -3.71, "Vzz_1e21_V_per_m2": -30.8, "asymmetry": 0.94, "Vzz_axis": "along c (towards a neighbouring Zr)"}}}, "structure": {"cell": {"a": 4.5, "b": 3.612, "c": 10.808}, "sites": [["Y", "2a", 0, 0, 0], ["Zr", "2b", 0.5, 0, 0.2809], ["Au", "2a", 0, 0, 0.7319], ["Au", "2b", 0.5, 0, 0.5554]], "relaxed_in": "r²SCAN", "starting_structure": "a calculated one from the Alexandria database"}, "ground_state": {"method": "r²SCAN", "program": "dft", "energy_above_hull_meV_per_atom": 50, "magnetic_order": "none"}, "notes_on_the_results": {"notes": ["The parameters are for atoms at rest. Velocities are for the γ ray of 77.3 keV. The splitting has the sign of eQVzz, for the ground level's tabulated quadrupole moment Q of +547 mb (Stone, IAEA, INDC(NDS)-0833, 2021). A site's number counts its element's sites in the structure's order.", "At Au1 the isomer shift comes out as +6.33 mm/s.", "At Au2 the isomer shift comes out as +6.56 mm/s.", "By Löwdin's projections in the DFT code, Au1's d orbitals hold 9.51 electrons, and dxy + dx²−y² − (dxz + dyz)/2 − dz² is +0.03, with z along the axis of Vzz; Au2's d orbitals hold 9.53 electrons, and dxy + dx²−y² − (dxz + dyz)/2 − dz² is +0.02, with z along the axis of Vzz. These counts move charge from anions to cations, so they compare only between sites with like neighbours, and to about 0.03 electron. A positive imbalance makes Vzz more positive, but uneven p orbitals, which aren't counted, often outweigh it.", "The isomer shift is against a source in Pt, from the density at the nucleus by a straight line that is fitted to the measured shifts of 12 sites. It misses those by nearly a fifth of their range, so the shift isn't given as a value.", "The remaining notes are on the crystal's structure and ground state.", "The crystal's relaxation began in space group Pm with 4 atoms in the primitive cell, and ended within 0.03 Å of the higher symmetry of space group Amm2."]}, "run_times": {"this_property": ["r²SCAN single point with electric field gradients (4 atoms, 11,220 k-points): 1.7 min on 16 vCPUs (Intel Xeon).", "r²SCAN single point with electric field gradients on a coarser k-mesh as a check (4 atoms, 4,488 k-points): 89 s on 4 vCPUs (Intel Xeon).", "r²SCAN single point (4 atoms, 2,340 k-points): 23 s on 16 vCPUs (AMD EPYC).", "Together these used 40 vCPU-minutes."]}}